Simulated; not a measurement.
{"formula": "PrNiC2", "space_group": "Amm2", "property": "electric field gradients and quadrupole couplings", "method": {"name": "r²SCAN", "program": "our DFT code", "known_error": "In our tests on 74 crystals, 83 quadrupole couplings of various elements lay typically 10% from the measured ones, and within 25% four times in five, though small ones can be far off."}, "notes": ["The gradients are for atoms at rest. Vzz is the tensor's principal value of largest size. A coupling is the size of eQVzz/h, for the isotope's tabulated quadrupole moment Q (Stone, IAEA, INDC(NDS)-0833, 2021).", "The gradient at Ni is less sure than the known error says. In our repeats of gradients over 0.3 × 10²¹ V/m² that passed our other checks, our DFT code's and VASP's sizes differed by over a quarter at 17 of 48 sites of Ni and 12 of 44 of Ir, against 4% of all others.", "In our tests on five metals of lanthanides with 4f in the core, each relaxed in both codes, our DFT code's and VASP's gradients at atoms other than the lanthanide and Pt differed by up to a quarter, and small ones and their asymmetries by more.", "Any hyperfine field from the 4f moments of Pr is left out.", "The remaining notes are on the crystal's structure and ground state.", "Pr is calculated as trivalent, with its 4f electrons held in the core, so their moment and levels are left out. Its PAW file is pslibrary's, regenerated with an added f projector that was set by agreement with VASP."], "caution": "Some of these results are doubtful; see the notes after them.", "structure": {"cell": {"a": 3.919, "b": 4.517, "c": 6.108}, "sites": [["Pr", "2a", 0, 0, 0], ["Ni", "2b", 0.5, 0, 0.3881], ["C", "4e", 0.5, 0.1501, 0.6976]], "relaxed_in": "r²SCAN", "starting_structure": "a calculated one from the Materials Project"}, "values": {"sites": {"Pr": {"Vzz_1e21_V_per_m2": null}, "Ni": {"Vzz_1e21_V_per_m2": 2.33, "asymmetry": 0.19, "Vzz_axis": "along a", "isotope": "61Ni", "quadrupole_coupling_size_MHz": 9.13, "highest_NQR_line_MHz": 4.59}, "C": {"Vzz_1e21_V_per_m2": -3.41, "asymmetry": 0.31}}}, "ground_state": {"method": "r²SCAN", "program": "our DFT code", "energy_above_hull_meV_per_atom": 0, "magnetic_order_without_4f_moments": "none"}, "notes_on_the_results": {"notes": ["In 10²¹ V/m², Vzz comes out as +5.31 (asymmetry 0.66) at Pr. That isn't given as a value, since the 4f electrons are frozen as a round shell, which leaves out their own gradient.", "By Löwdin's projections, Ni's d orbitals hold 8.71 electrons, and dxy + dx²−y² − (dxz + dyz)/2 − dz² is −0.28, with z along the axis of Vzz. These counts move charge from anions to cations, so they compare only between sites with like neighbours, and to about 0.03 electron. A positive imbalance makes Vzz more positive, but uneven p orbitals, which aren't counted, often outweigh it.", "At C, a coarser mesh of k-points may change the gradient by up to a quarter, or by 0.04 × 10²¹ V/m² where it is small."]}, "run_times": {"this_property": ["Our DFT code, r²SCAN single point with electric field gradients, 2 runs (4 atoms): 14 s (7,128 k-points) and 30 s (18,750 k-points) on 16 vCPUs (AMD EPYC).", "Our DFT code, r²SCAN single point (4 atoms, 4,032 k-points): 40 s on 4 vCPUs (AMD EPYC).", "Together these used 14 vCPU-minutes."]}}